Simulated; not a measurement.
{"property": "XPS core-level shifts at a defect", "host": "monoclinic HfO₂", "formula": "HfO2", "space_group": "P2_1/c", "defect": "Bi on a site of Hf", "symbol": "Bi_Hf(+1)", "charge": 1, "series": ["Core-level shifts of the host's atoms around a guest on a site of Hf in monoclinic HfO₂"], "method": "Every value is calculated by DFT, and not measured, in the plane-wave PAW program VASP 6.6.1. The cell has 144 sites, on a lattice from r²SCAN in our DFT code, with one mean-value k-point, a cutoff of 410 eV and the PAW files Bi_d, Hf_sv_GW and O. The start is the lowest state of this charge in an earlier search of many sites, shapes and spins, in r²SCAN and HSE06. Its relaxation is in the meta-GGA r²SCAN, as a closed shell. That state's bonds, charges and core levels are used to choose at most three atoms, within 5.5 Å of the defect. On that structure, r²SCAN, the screened hybrid HSE06 and the GGA PBEsol give each one's binding energy as the difference of two total energies (ΔSCF), without and with a whole core hole. Its electron leaves the cell, the valence electrons relax, and the atoms and the other core electrons are held. The hole has no spin, and there is no spin–orbit coupling. Such an energy holds a constant of the PAW file, so only its shift is given, from a reference in the same supercell. Our own code aligns each cell with the perfect one by its far atoms' core levels, and takes out the potential of a charged defect's images, as Kumagai and Oba's point charges (Phys. Rev. B 89, 195205) in the crystal's calculated static permittivity. Bader charges are from critic2, with the smooth valence density summed in the whole density's basins, so they can differ from all-electron ones. The warm-ups start from neutral atoms' density, which in a charged cell draws a harmless warning from VASP's mixer (BRMIX).", "definitions": "A positive shift is to a higher binding energy. It's that between two peaks of one sample, with one Fermi level, in the limit of few defects. A defect that moves the Fermi level also moves all the peaks together, which isn't counted. A charged defect's own potential is counted, with no screening by free carriers or by a nearby defect of the other sign. The initial-state part is from the Kohn–Sham core level in the ground state, and the screening part is the rest, which is negative where the electrons screen the hole better than at the reference. The final state is the one that an SCF with a closed shell reached, and there are no satellites, widths or intensities. Few atoms lie beside a dilute defect, so a shift doesn't show that its peak could be seen. A small v is a vacancy.", "lab_check": "This method missed its lab check, whose mark was a mean miss of 25%. On 36 shifts of a host's atom with one or two known bonds changed, r²SCAN's mean miss was 0.63 eV, or 56% of the measured shifts' mean size (59% in HSE06 and 52% in PBEsol). Of the 34 that were measured at 0.3 eV or more, it gave 33 the right sign and 1 almost no shift, but it gave the smaller shift of Si–H in silicon the wrong sign. All are lines of O, C, Si, Ge or As, so no metal's line was checked, and none was measured at a lone defect in a bulk crystal. They are of the same bond at a surface, at an interface or in a film, where its strain, screening and charge differ. Our shift was too large in 13 of the 14 where our defect was charged (mostly O–H), and too small in 15 of the 22 where it was neutral. On 6 shifts between two forms of a guest, mostly in heavily doped or implanted samples, r²SCAN's mean miss was 2.55 eV (89%), with every sign right. Most of that miss is from two shifts in SiO₂ between forms of opposite charge, which it made about 2.5 times too large.", "known_error": "In our tests in r²SCAN, a cell about twice as large moved 35 shifts at 16 charged defects by a mean 0.02 eV (1.5% of their mean size) and at most 0.08, and 12 shifts at 6 neutral ones by a mean 0.04 eV (6%) and at most 0.15, at a deep defect in silicon. A cutoff of 600 eV with harder PAW files for the light elements moved 20 shifts by a mean 0.01 eV (0.7%). Like atoms' core levels in the perfect cells differ by up to 0.04 eV, and mostly by under 0.01, so a shift of under 0.1 eV means little. Searching 47 defects again, with three times the random moves, found a state that was over 0.1 eV lower at 5 of their 154 stable charges (3%), all in oxides.", "notes": ["Bi's own line isn't given, as this defect is the reference for Bi's other forms in this crystal.", "In our tests on a few gas molecules, this PAW file for Hf, with its frozen core, made Hf 4f shifts from the HfO₂ molecule's line about 0.3 eV (19%) larger than all-electron ΔSCF's in PySCF."], "lines": [{"line": "O 1s", "atom": "O4", "which": "the O whose bonds the defect changes most, or one of several such, which is on or near a site of its own, 2.1 Å from the nearest part of the defect", "neighbours_in_r²SCAN": "1 Bi at 2.14 Å and 3 Hf at 2.19 to 2.28 Å", "Bader_charge_in_r²SCAN_e": -1.25, "against": "the line of O on the same kind of site in the perfect crystal", "shift_eV": {"r²SCAN": 0.42, "HSE06": 0.48, "PBEsol": 0.38}, "shift_from_the_mean_line_of_all_its_sites_eV": {"r²SCAN": 0.66, "HSE06": 0.74, "PBEsol": 0.61}, "agreement_between_methods": "The three methods agree on the sign. They span 0.10 eV, or 23% of their mean size.", "parts_in_r²SCAN_eV": {"initial_state": 0.86, "screening": -0.44}, "alignment_and_images_included_in_r²SCAN_eV": 0.23, "reference_sites_in_r²SCAN": [{"is_this_atom's": true, "share": 0.5, "neighbours": "4 Hf at 2.14 to 2.25 Å", "Bader_charge_e": -1.35, "shift_from_the_mean_eV": 0.24}, {"share": 0.5, "neighbours": "3 Hf at 2.04 to 2.14 Å", "Bader_charge_e": -1.29, "shift_from_the_mean_eV": -0.24}]}, {"line": "Hf 4f", "atom": "Hf10", "which": "of the Hf at and around the defect, the one with the largest initial-state shift, which is on or near a site of its own, 3.5 Å from the nearest part of the defect", "neighbours_in_r²SCAN": "7 O at 2.04 to 2.28 Å", "Bader_charge_in_r²SCAN_e": 2.66, "against": "the line of Hf in the perfect crystal", "shift_eV": {"r²SCAN": 0.23, "HSE06": 0.25, "PBEsol": 0.22}, "agreement_between_methods": "The three methods agree on the sign. They span 0.03 eV, or 13% of their mean size.", "parts_in_r²SCAN_eV": {"initial_state": 0.25, "screening": -0.02}, "alignment_and_images_included_in_r²SCAN_eV": 0.22, "reference_sites_in_r²SCAN": [{"neighbours": "7 O at 2.04 to 2.25 Å", "Bader_charge_e": 2.65}]}], "structure_in_r²SCAN": {"shape": "One Bi lies on a 7-fold site of Hf, with 7 O at 2.07 to 2.32 Å.", "largest_force_eV_per_Å": 0.03, "triplet_above_the_closed_shell_at_this_structure_and_k_point_eV": 2.13, "nearest_and_most_shifted_atoms": {"columns": "atom, x, y and z (Å from the defect's middle), Bader charge (e), and initial-state shift (eV; Hf 4f and O 1s) from its own site in the perfect crystal, or for one of the defect's own atoms from its reference", "rows": ["Bi1 0.000 0.000 0.000 +2.61 –", "O2 1.764 -1.057 0.271 -1.21 +0.84", "O3 1.150 1.555 -0.760 -1.21 +0.76", "O4 -0.684 -1.435 -1.435 -1.25 +0.86", "O5 0.749 0.689 1.895 -1.23 +0.64", "O6 -1.589 1.141 0.948 -1.27 +0.67", "O7 -1.095 -1.534 1.182 -1.29 +0.62", "O8 -1.167 1.082 -1.690 -1.30 +0.40", "Hf9 2.500 -0.412 2.194 +2.65 +0.21", "Hf10 -0.459 2.218 2.617 +2.66 +0.25", "Hf11 -2.272 -2.589 -0.453 +2.65 +0.21", "Hf12 0.408 2.200 -2.670 +2.65 +0.16", "Hf13 -2.699 -0.415 2.179 +2.65 +0.19", "Hf14 -2.254 2.644 -0.473 +2.65 +0.18", "O15 -3.409 -1.064 0.273 -1.29 +0.20", "Hf16 -1.823 -0.400 -3.096 +2.65 +0.16", "O17 4.003 -1.533 1.173 -1.34 +0.27"]}, "primitive_cell_Å": ["5.1136 0.0000 -0.0068", "0.0000 5.1816 0.0000", "-0.8647 0.0000 5.2237"], "supercell_matrix": [[-1, 2, -1], [1, 2, 1], [2, -1, -1]], "nearest_image_Å": 12.4}, "run_times": ["r²SCAN relaxation in VASP, with core levels and a triplet's single point (144 atoms): 722 s on 16 vCPUs (AMD EPYC).", "r²SCAN relaxation of the perfect cell in VASP, with core levels and Bader charges (144 atoms): 341 s on 16 vCPUs (AMD EPYC).", "r²SCAN single point in VASP, and its Bader charges in critic2, 2 runs (144 atoms): 259 to 274 s each on 16 vCPUs (AMD EPYC, Intel Xeon).", "r²SCAN single points without a core hole and with each, in VASP, from a semilocal warm-up, 3 runs (144 atoms): 580 to 891 s each on 16 vCPUs (AMD EPYC).", "HSE06 single point without a core hole, in VASP, from a semilocal warm-up, 2 runs (144 atoms): 1,096 to 1,947 s each on 16 vCPUs (AMD EPYC, Intel Xeon).", "HSE06 single point with a core hole, in VASP, from a semilocal warm-up, 5 runs (144 atoms): 1,254 to 2,361 s each on 16 vCPUs (AMD EPYC, Intel Xeon).", "PBEsol single points without a core hole and with each, in VASP, from a semilocal warm-up, 3 runs (144 atoms): 370 to 568 s each on 16 vCPUs (AMD EPYC).", "PBEsol single point without a core hole, in VASP, from a semilocal warm-up (144 atoms): 222 s on 16 vCPUs (AMD EPYC)."]}